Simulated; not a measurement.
{"formula": "Sr12MgZn5", "space_group": "Immm", "property": "magnetic ground state among collinear orders", "method": {"name": "r²SCAN", "program": "dft", "known_error": "On metals with no moment on V to Ni or in an f shell in our tests, it told rightly whether a magnet has a net moment or is an antiferromagnet in 4 of 7, gave moments to 7 of 18 that have no magnetic order, and made weak magnets' moments several times too large. Its competing phases and elements may have used any of our builds. Put on one zero, their energies agreed within 0.13 meV per atom in nine of ten, but about one magnetic run in fifty ended in another state."}, "notes": ["The moments are spins alone, and a site's is that within a sphere whose radius is about 0.4 of its atom's shortest bond.", "A label such as Zn1 counts that element's sites, in the structure's order.", "The polarisation is averaged over about 0.1 eV, and is negative since it favours the spin of the negative moments.", "r²SCAN can give a metal moments that are too large, or that the real one lacks, and can choose the wrong order."], "caution": "Some of these results are doubtful; see the notes after them.", "structure": {"cell": {"a": 10.722, "b": 11.305, "c": 11.8}, "sites": [["Sr", "8l", 0, 0.1849, 0.2653], ["Sr", "8m", 0.315, 0, 0.1679], ["Sr", "8n", 0.2227, 0.3235, 0], ["Mg", "2a", 0, 0, 0], ["Zn", "2c", 0.5, 0.5, 0], ["Zn", "4h", 0, 0.3399, 0.5], ["Zn", "4j", 0.5, 0, 0.3915]], "relaxed_in": "r²SCAN", "starting_structure": "a calculated one from the Alexandria database"}, "values": {"magnetic_order": "ferrimagnetic", "kind_of_order_is_decided_in_this_method": false, "net_moment_μB_per_formula_unit": 0.01, "magnetisation_T": 0.0, "site_moments_μB": {"Mg": -0.05, "Zn1": -0.04, "Zn2": 0.22}, "spin_polarisation_at_fermi_level_percent": -5, "list_of_orders": [{"order": "parallel spins", "energy_meV_per_magnetic_atom": 0}, {"order": "the ground state's order", "energy_meV_per_magnetic_atom": 13.4}, {"order": "spins opposed in all of the Zn2–Zn2 pairs at 3.62 Å", "energy_meV_per_magnetic_atom": 55}]}, "ground_state": {"method": "r²SCAN", "program": "dft", "energy_above_hull_meV_per_atom": 25}, "notes_on_the_results": {"notes": ["By their coarse meshes of k-points, the list's energies can be several meV off.", "The magnetic order is undecided, since the lowest states are too close to rank with confidence. The values are for one of them. The sites' moments are largely cancelled by an opposed spin that is spread over the other atoms and between them.", "No state is clearly lower than this one, of those found from ten collinear starts. The list's distances and energies, per magnetic atom, are from rougher runs with fewer k-points, on the structure relaxed from parallel spins. With the two compared states relaxed and with the full k-points, the best other state lies 0.2 meV per magnetic atom lower. That is so slight that the state that parallel spins led to is shown by convention. The best other state turns over less often than the simplest orders do, as with two layers up and two down, or unevenly, as with one spin in four. Against parallel spins, the lowest of the simplest lies at +11.6 meV per magnetic atom with the full k-points. The list leaves out further states, from +24 up. The atoms that count as magnetic here are 2/5 of the Zn."]}}